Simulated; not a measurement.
{"formula": "Mg2SiO4", "space_group": "Pnma", "property": "lattice thermal conductivity", "of": {"temperature_K": 300}, "method": {"name": "the phonons' Boltzmann equation with three-phonon, four-phonon and isotope scattering, and wave-like tunnelling between branches, on forces from r²SCAN", "program": "Our DFT code, phono3py 4.13 and FourPhonon 1.3, with our own scripts for the force constants", "known_error": "In our test of r²SCAN near 300 K on 44 crystals that are bonded in three dimensions, it lay typically 13% above single crystals' measured values and 50% above polycrystals', and one in ten was off by a factor of 2."}, "notes": ["The crystal is taken as perfectly ordered, and any mixing of its elements on one kind of site, as in a solid solution, would usually lower the conductivity, and greatly if their masses differ widely.", "The conductivity is a mean over directions, for the perfect lattice as it is at 0 K, whether or not that survives to this temperature.", "The force constants were fitted to the forces in 50 randomly displaced supercells, with Born charges found by perturbation theory in our DFT code with r²SCAN.", "The strongest bonds set the cubic forces' share, which says little of a loosely held atom.", "The carriers' medians are weighted by the heat that each mode carries, and that of the free path needn't be the product of the other two. These medians follow whichever modes still carry the heat, so more scattering can raise them.", "The carriers' speed along a direction is only its part that way, and the figures that name no direction are of the mean.", "Branches are counted from the lowest at each wavevector.", "The phonons' mesh has 189 wavevectors, and a listed mode's share of the heat is that of all its equivalent wavevectors together. The modes nearest Γ also stand for the longer waves that the mesh misses, so their shares, and those of the lowest frequencies, depend on the mesh.", "Tunnelling between branches is in the conductivity, and is left out of the shares of the heat and of the medians. Tunnelling isn't calculated again for any figure in grains, with one isotope or without four-phonon scattering.", "The grains' walls are taken to scatter every phonon.", "Wavevectors q are in the reciprocal axes of the conventional cell.", "The remaining notes are on the crystal's structure and ground state.", "The gap in r²SCAN is typically 20 to 30% too narrow, by our tests."], "caution": "The crystal's structure or ground state is in some doubt; see the notes after the results.", "values": {"conductivity_W_per_m_K": 11, "conductivity_by_axis_W_per_m_K": {"a": 6.6, "b": 12, "c": 14}, "isotopically_pure_conductivity_W_per_m_K": 11, "conductivity_in_100_nm_grains_W_per_m_K": 7.6, "lattice_thermal_diffusivity_mm2_per_s": 4.1, "isochoric_heat_capacity_MJ_per_m3_K": 2.69, "heat_carriers": {"median_free_path_nm": 30, "median_speed_km_per_s": 4.9, "median_lifetime_ps": 5.2, "percent_of_heat_capacity_that_carries_half_the_heat": 1.2}, "heat_carriers_along_the_best_direction": {"median_speed_km_per_s": 3.9, "median_lifetime_ps": 5.4, "percent_of_heat_capacity_that_carries_half_the_heat": 0.74}, "heat_carriers_along_the_worst_direction": {"median_speed_km_per_s": 3.6, "median_lifetime_ps": 7.7, "percent_of_heat_capacity_that_carries_half_the_heat": 0.37}, "frequency_below_which_heat_is_carried_cm-1": {"50%": 115, "90%": 226}, "percent_of_heat_by_frequency_cm-1": {"0 to 100": 44, "100 to 150": 22, "150 to 200": 19, "200 to 250": 7, "250 to 300": 2, "300 to 350": 1, "over 350": 4}, "percent_of_heat_by_branch": {"1": 17, "2": 27, "3": 20, "4": 7, "5": 8, "6": 2, "7 to 84": 19}, "modes_that_carry_the_most_heat": [{"branch": 3, "at": "q = (0, 0, 1/9)", "equivalent_wavevectors": 2, "frequency_cm-1": 79, "speed_km_per_s": 10.0, "lifetime_ps": 28, "percent_of_heat": 6.0}, {"branch": 2, "at": "q = (0, 1/7, 1/9)", "equivalent_wavevectors": 4, "frequency_cm-1": 63, "speed_km_per_s": 5.5, "lifetime_ps": 34, "percent_of_heat": 4.3}, {"branch": 2, "at": "q = (1/3, 0, 1/9)", "equivalent_wavevectors": 4, "frequency_cm-1": 71, "speed_km_per_s": 5.1, "lifetime_ps": 29, "percent_of_heat": 4.0}, {"branch": 3, "at": "q = (0, 1/7, 0)", "equivalent_wavevectors": 2, "frequency_cm-1": 68, "speed_km_per_s": 8.4, "lifetime_ps": 20, "percent_of_heat": 3.1}, {"branch": 3, "at": "q = (0, 1/7, 1/9)", "equivalent_wavevectors": 4, "frequency_cm-1": 100, "speed_km_per_s": 8.8, "lifetime_ps": 7.5, "percent_of_heat": 2.4}, {"branch": 2, "at": "q = (1/3, 1/7, 1/9)", "equivalent_wavevectors": 8, "frequency_cm-1": 82, "speed_km_per_s": 5.0, "lifetime_ps": 10, "percent_of_heat": 2.3}, {"branch": 3, "at": "q = (1/3, 0, 0)", "equivalent_wavevectors": 2, "frequency_cm-1": 86, "speed_km_per_s": 7.5, "lifetime_ps": 11, "percent_of_heat": 2.1}, {"branch": 1, "at": "q = (1/3, 1/7, 1/9)", "equivalent_wavevectors": 8, "frequency_cm-1": 75, "speed_km_per_s": 4.7, "lifetime_ps": 9.0, "percent_of_heat": 1.7}], "heat_capacity_weighted_anharmonic_linewidth_percent_of_frequency": 1.2, "cubic_forces_at_classical_thermal_displacements_percent_of_harmonic": 13, "four_phonon_percent_of_heat_carrying_phonons_scattering": 4, "tunnelling_percent_of_conductivity": 5}, "measured": ["Measured: thermal conductivity 5.15 W/(m K) (forsterite, 295 K).", "Measured: thermal conductivity 3.336 W/(m K) (forsterite, ceramic).", "Measured: thermal conductivity 3.3 W/(m K) (forsterite, ceramic).", "Measured: thermal conductivity 5.03 W/(m K) (forsterite, 293 K).", "Measured: thermal conductivity 5.573 W/(m K) (forsterite).", "Measured: thermal conductivity 3 W/(m K) (forsterite, ceramic, 298 K)."], "structure": {"cell": {"a": 10.183, "b": 5.974, "c": 4.752}, "sites": [["Mg", "4a", 0, 0, 0], ["Mg", "4c", 0.2233, 0.25, 0.4911], ["Si", "4c", 0.4062, 0.25, 0.9259], ["O", "4c", 0.0535, 0.25, 0.722], ["O", "4c", 0.4084, 0.25, 0.266], ["O", "8d", 0.163, 0.5326, 0.2765]], "relaxed_in": "r²SCAN", "starting_structure": "a measured one from the Crystallography Open Database"}, "ground_state": {"method": "r²SCAN", "program": "our DFT code", "energy_above_hull_meV_per_atom": 0, "magnetic_order": "none"}, "notes_on_the_results": {"notes": ["The conductivity would be 4% higher without four-phonon scattering, and unchanged in the relaxation-time approximation.", "Our own correction for the longest sound waves, which phono3py's mesh samples poorly, gives 14% of the conductivity.", "A separate calculation of its harmonic spectrum, by frozen waves, found no imaginary mode at its own wavevectors.", "The remaining notes are on the crystal's structure and ground state.", "Only estimates put some other structures of this formula higher, so one may still be lower. They rest partly on a stored DFT result in ABINIT's r²SCAN, shifted by a fit to the scale of our DFT code's r²SCAN, and partly on structures that a learned potential relaxed, and DFT didn't."]}, "run_times": {"this_property": ["Drawing of randomly displaced supercells: 2 s on 4 vCPUs (AMD EPYC).", "Our DFT code, r²SCAN single point, 54 runs: from 9 s (84 atoms, 2×2×2 k-mesh) to 70 s (140 atoms, 6 k-points) on 16 vCPUs, summing to 23 min.", "Our DFT code, r²SCAN DFPT permittivity and Born charges with their ground state (28 atoms, 36 k-points): 81 s on 16 vCPUs (AMD EPYC).", "phono3py and FourPhonon, phonon Boltzmann transport with three-phonon scattering and randomly sampled four-phonon processes, after a fit of force constants to given forces (28 atoms, 189 three-phonon q-points): 5.0 min on 16 vCPUs (Intel Xeon).", "Together these used 7.7 vCPU-hours."]}}